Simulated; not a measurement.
{"formula": "Ba2Sr3Ca4", "space_group": "C2/m", "property": "orbital make-up of the electronic states", "method": {"name": "r²SCAN, with Löwdin's projections of the states", "program": "our DFT code", "known_error": "In our tests on 61 crystals, our DFT code and VASP agreed within 0.05 eV on a centre and 1 point on a share nine times in ten, but another choice of orbitals often changes a share by 10 to 60% of itself, and typically moves a centre by 0.1 eV, or by 0.3 for an early metal's d and 0.7 for a metal's p."}, "notes": ["Our DFT code projects the states on free atoms' orbitals, made orthogonal by Löwdin's method, and our own script averages over energy, so counts and shares are approximate.", "A shell's centre is the mean energy of the middle 80% of its filled states, over all its element's atoms, and its marks are the means around their 10% and 90% points. Its count includes its share of the bonds, so a formally empty shell has one too.", "Energies are from the Fermi level, and states are counted down to −17 eV. A shell may have gaps between its marks, so its centre is a mean and needn't be a level. Weight in a distant band can pull a mark far out, and the centre too.", "Densities of states are of both spins, and are converged to about 5%, except beside narrow peaks and in dips. Those at the Fermi level are averaged over about 0.1 eV, so beside a steep edge they take in its tail.", "The rest of the states lies in shells that aren't named, such as most elements' outer s, or in no orbital, as between the atoms. Most metals' empty p shells aren't projected on, so their neighbours' counts and shares take in part of that weight.", "The empty d shells of Ba, Sr and Ca are projected on for the shares, and not for the counts.", "The d shells of Ba, Sr and Ca are wide enough to take in part of the neighbours' states, so their weight at the Fermi level can be too high.", "These states are calculated without spin–orbit coupling, which would split Ba 5p."], "caution": "The crystal's structure or ground state is in some doubt; see the notes after the results.", "structure": {"cell": {"a": 18.077, "b": 5.835, "c": 9.402, "beta": 108.56}, "sites": [["Ba", "4i", 0.3347, 0, 0.9935], ["Sr", "2a", 0, 0, 0], ["Sr", "4i", 0.1091, 0, 0.6545], ["Ca", "4i", 0.2226, 0, 0.3492], ["Ca", "4i", 0.44, 0, 0.6569]], "relaxed_in": "r²SCAN", "starting_structure": "a calculated one from the Alexandria database"}, "values": {"filled_shells": {"Ba 5p": {"electrons_per_atom": 6.0, "centre_eV": -14.58, "lower_mark_eV": -14.7, "upper_mark_eV": -14.5}}, "states_at_the_fermi_level_per_eV_per_atom": 1.33, "mean_states_per_eV_per_atom_in_ranges_from_the_fermi_level": {"−1.5 to 0 eV": 0.88, "−0.3 to 0 eV": 1.11, "0 to 0.3 eV": 1.37, "0 to 1.5 eV": 1.8}, "shares_at_the_fermi_level_percent": {"Sr 4d": 28, "Ba 5d": 24, "Ca 3d": 24, "the rest": 23}, "states_at_the_fermi_level_per_eV_per_atom_of_its_element": {"Ba 5d": 1.46, "Sr 4d": 1.13, "Ca 3d": 0.72}}, "ground_state": {"method": "r²SCAN", "program": "our DFT code", "energy_above_hull_meV_per_atom": 42, "magnetic_order": "none"}, "notes_on_the_results": {"notes": ["Within 1.5 eV of the Fermi level the density of states, per eV and atom and averaged over about 0.1 eV, is highest (2.18) at +0.60 eV. Within 1.5 eV of the Fermi level it is lowest (0.52) at the lower end of that range.", "The remaining notes are on the crystal's structure and ground state.", "The crystal's relaxation moved far from the starting structure."]}, "run_times": {"this_property": ["Our DFT code, r²SCAN single point with density of states, 2 runs (9 atoms, 196 k-points, 1,152-point k-mesh for the density of states): 60 to 66 s each on 16 vCPUs (AMD EPYC).", "Of these, the runs added for the analysis of the shells (methods run: r²SCAN) used 18 vCPU-minutes.", "Of these, the runs added for the analysis of the Fermi level (methods run: r²SCAN) used 16 vCPU-minutes.", "A calculation may also rest on runs that weren't added for it."]}}